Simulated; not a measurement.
{"series": "Ions by the loss of F from MH3F, in the gas", "what_changes": "the central atom, M", "about": "These values are gathered from the members' own records, and the series may have further members that aren't given here. A pair of members is compared in the methods that have both. The methods disagree on it if two put it in opposite orders, each by more than any stated margin, and it's otherwise too close to tell if one is within that margin. Signs are counted likewise. A percentage is null where the mean size is within the margin. Agreement between methods doesn't show that they're right.", "quantities": [{"quantity": "the threshold at 0 K of dissociative attachment, with the electron on what is lost, in eV", "methods_and_checks": ["A threshold is the least energy that an electron has to bring for the parts at rest, with no barrier or resonance calculated, and a negative one means that the step gives out energy. Single points in PySCF, in a triple-zeta basis with diffuse functions (quadruple zeta for CCSD(T)), on ωB97X-D3(BJ) structures, with a shared spin–orbit shift and, unless the value is vertical, zero-point energy. A member may never have been made. Each ion has the lowest form that any start reached. Other isomers weren't searched for, and may lie lower. Thresholds of attachment aren't checked against measurements."], "members": [{"member": "e⁻ + CH3F → CH3 + F⁻", "ωB97M-V": 1.39, "PBE0-D3(BJ)": 1.39, "r²SCAN-D4": 1.23, "B2GP-PLYP-D3(BJ)": 1.26, "CCSD(T)": 1.33}, {"member": "e⁻ + SiH3F → SiH3 + F⁻", "ωB97M-V": 3.11, "PBE0-D3(BJ)": 2.95, "r²SCAN-D4": 2.96, "B2GP-PLYP-D3(BJ)": 3.04, "CCSD(T)": 3.1}, {"member": "e⁻ + GeH3F → GeH3 + F⁻", "ωB97M-V": 1.99, "PBE0-D3(BJ)": 1.97, "r²SCAN-D4": 1.97, "B2GP-PLYP-D3(BJ)": 2.0, "CCSD(T)": 2.04}, {"member": "e⁻ + SnH3F → SnH3 + F⁻", "ωB97M-V": 1.67, "PBE0-D3(BJ)": 1.65, "r²SCAN-D4": 1.68, "B2GP-PLYP-D3(BJ)": 1.64, "CCSD(T)": 1.71}], "agreement": {"margin": 0.05, "all methods": {"on_each_member's_sign": {"agree": 4, "disagree": 0}, "on_each_pair's_order": {"agree": 6, "disagree": 0}}, "PBE0-D3(BJ) against ωB97M-V": {"on_each_member's_sign": {"agree": 4, "disagree": 0}, "on_each_pair's_order": {"agree": 6, "disagree": 0}, "mean_difference": -0.05, "mean_absolute_difference_as_percent_of_the_mean_size": 2.5, "mean_absolute_difference_in_changes_between_members_as_percent_of_their_mean_size": 8.8}, "r²SCAN-D4 against ωB97M-V": {"on_each_member's_sign": {"agree": 4, "disagree": 0}, "on_each_pair's_order": {"agree": 6, "disagree": 0}, "mean_difference": -0.08, "mean_absolute_difference_as_percent_of_the_mean_size": 4.2, "mean_absolute_difference_in_changes_between_members_as_percent_of_their_mean_size": 11.7}, "B2GP-PLYP-D3(BJ) against ωB97M-V": {"on_each_member's_sign": {"agree": 4, "disagree": 0}, "on_each_pair's_order": {"agree": 6, "disagree": 0}, "mean_difference": -0.055, "mean_absolute_difference_as_percent_of_the_mean_size": 2.9, "mean_absolute_difference_in_changes_between_members_as_percent_of_their_mean_size": 8.4}, "CCSD(T) against ωB97M-V": {"on_each_member's_sign": {"agree": 4, "disagree": 0}, "on_each_pair's_order": {"agree": 6, "disagree": 0}, "mean_difference": 0.005, "mean_absolute_difference_as_percent_of_the_mean_size": 2.0, "mean_absolute_difference_in_changes_between_members_as_percent_of_their_mean_size": 6.9}}}, {"quantity": "the threshold at 0 K of dissociative ionisation, in eV", "methods_and_checks": ["A threshold is the least energy that an electron has to bring for the parts at rest, with no barrier or resonance calculated, and a negative one means that the step gives out energy. Single points in PySCF, in a triple-zeta basis with diffuse functions (quadruple zeta for CCSD(T)), on ωB97X-D3(BJ) structures, with a shared spin–orbit shift and, unless the value is vertical, zero-point energy. A member may never have been made. Each ion has the lowest form that any start reached. Other isomers weren't searched for, and may lie lower. The check that follows covers only the members that are marked as within it. On 16 measured thresholds of dissociative ionisation (of halomethanes, three hydrides and three carbonyls), ωB97M-V is off by a mean of 0.25 eV (2.1%), which passes the limit of 3% that was set beforehand, as do its trends."], "members": [{"member": "e⁻ + CH3F → CH3⁺ + F + 2 e⁻", "note": "It's within the check.", "ωB97M-V": 14.46, "PBE0-D3(BJ)": 14.6, "r²SCAN-D4": 14.67, "B2GP-PLYP-D3(BJ)": 14.39, "CCSD(T)": 14.48}, {"member": "e⁻ + SiH3F → SiH3⁺ + F + 2 e⁻", "ωB97M-V": 14.42, "PBE0-D3(BJ)": 14.4, "r²SCAN-D4": 14.59, "B2GP-PLYP-D3(BJ)": 14.41, "CCSD(T)": 14.54}, {"member": "e⁻ + GeH3F → GeH3⁺ + F + 2 e⁻", "ωB97M-V": 13.22, "PBE0-D3(BJ)": 13.2, "r²SCAN-D4": 13.41, "B2GP-PLYP-D3(BJ)": 13.26, "CCSD(T)": 13.35}, {"member": "e⁻ + SnH3F → SnH3⁺ + F + 2 e⁻", "ωB97M-V": 12.57, "PBE0-D3(BJ)": 12.5, "r²SCAN-D4": 12.71, "B2GP-PLYP-D3(BJ)": 12.56, "CCSD(T)": 12.67}], "agreement": {"margin": 0.05, "all methods": {"on_each_member's_sign": {"agree": 4, "disagree": 0}, "on_each_pair's_order": {"agree": 5, "disagree": 1}}, "PBE0-D3(BJ) against ωB97M-V": {"on_each_member's_sign": {"agree": 4, "disagree": 0}, "on_each_pair's_order": {"agree": 5, "disagree": 0, "too_close_to_tell": 1}, "mean_difference": 0.0075, "mean_absolute_difference_as_percent_of_the_mean_size": 0.5, "mean_absolute_difference_in_changes_between_members_as_percent_of_their_mean_size": 9.2}, "r²SCAN-D4 against ωB97M-V": {"on_each_member's_sign": {"agree": 4, "disagree": 0}, "on_each_pair's_order": {"agree": 5, "disagree": 0, "too_close_to_tell": 1}, "mean_difference": 0.177, "mean_absolute_difference_as_percent_of_the_mean_size": 1.3, "mean_absolute_difference_in_changes_between_members_as_percent_of_their_mean_size": 3.3}, "B2GP-PLYP-D3(BJ) against ωB97M-V": {"on_each_member's_sign": {"agree": 4, "disagree": 0}, "on_each_pair's_order": {"agree": 5, "disagree": 0, "too_close_to_tell": 1}, "mean_difference": -0.0125, "mean_absolute_difference_as_percent_of_the_mean_size": 0.2, "mean_absolute_difference_in_changes_between_members_as_percent_of_their_mean_size": 4.8}, "CCSD(T) against ωB97M-V": {"on_each_member's_sign": {"agree": 4, "disagree": 0}, "on_each_pair's_order": {"agree": 5, "disagree": 0, "too_close_to_tell": 1}, "mean_difference": 0.0925, "mean_absolute_difference_as_percent_of_the_mean_size": 0.7, "mean_absolute_difference_in_changes_between_members_as_percent_of_their_mean_size": 5.1}}}, {"quantity": "the threshold at 0 K of dissociative attachment, with the electron on what remains, in eV", "methods_and_checks": ["A threshold is the least energy that an electron has to bring for the parts at rest, with no barrier or resonance calculated, and a negative one means that the step gives out energy. Single points in PySCF, in a triple-zeta basis with diffuse functions (quadruple zeta for CCSD(T)), on ωB97X-D3(BJ) structures, with a shared spin–orbit shift and, unless the value is vertical, zero-point energy. A member may never have been made. Each ion has the lowest form that any start reached. Other isomers weren't searched for, and may lie lower. Thresholds of attachment aren't checked against measurements."], "members": [{"member": "e⁻ + CH3F → CH3⁻ + F", "ωB97M-V": 4.67, "PBE0-D3(BJ)": 4.69, "r²SCAN-D4": 4.65, "B2GP-PLYP-D3(BJ)": 4.66, "CCSD(T)": 4.62}, {"member": "e⁻ + SiH3F → SiH3⁻ + F", "ωB97M-V": 5.0, "PBE0-D3(BJ)": 4.86, "r²SCAN-D4": 4.98, "B2GP-PLYP-D3(BJ)": 5.15, "CCSD(T)": 5.07}, {"member": "e⁻ + GeH3F → GeH3⁻ + F", "ωB97M-V": 3.69, "PBE0-D3(BJ)": 3.62, "r²SCAN-D4": 3.68, "B2GP-PLYP-D3(BJ)": 3.83, "CCSD(T)": 3.77}, {"member": "e⁻ + SnH3F → SnH3⁻ + F", "ωB97M-V": 3.15, "PBE0-D3(BJ)": 3.04, "r²SCAN-D4": 3.12, "B2GP-PLYP-D3(BJ)": 3.18, "CCSD(T)": 3.16}], "agreement": {"margin": 0.05, "all methods": {"on_each_member's_sign": {"agree": 4, "disagree": 0}, "on_each_pair's_order": {"agree": 6, "disagree": 0}}, "PBE0-D3(BJ) against ωB97M-V": {"on_each_member's_sign": {"agree": 4, "disagree": 0}, "on_each_pair's_order": {"agree": 6, "disagree": 0}, "mean_difference": -0.075, "mean_absolute_difference_as_percent_of_the_mean_size": 2.1, "mean_absolute_difference_in_changes_between_members_as_percent_of_their_mean_size": 8.0}, "r²SCAN-D4 against ωB97M-V": {"on_each_member's_sign": {"agree": 4, "disagree": 0}, "on_each_pair's_order": {"agree": 6, "disagree": 0}, "mean_difference": -0.02, "mean_absolute_difference_as_percent_of_the_mean_size": 0.5, "mean_absolute_difference_in_changes_between_members_as_percent_of_their_mean_size": 0.9}, "B2GP-PLYP-D3(BJ) against ωB97M-V": {"on_each_member's_sign": {"agree": 4, "disagree": 0}, "on_each_pair's_order": {"agree": 6, "disagree": 0}, "mean_difference": 0.0775, "mean_absolute_difference_as_percent_of_the_mean_size": 2.0, "mean_absolute_difference_in_changes_between_members_as_percent_of_their_mean_size": 9.0}, "CCSD(T) against ωB97M-V": {"on_each_member's_sign": {"agree": 4, "disagree": 0}, "on_each_pair's_order": {"agree": 6, "disagree": 0}, "mean_difference": 0.0275, "mean_absolute_difference_as_percent_of_the_mean_size": 1.3, "mean_absolute_difference_in_changes_between_members_as_percent_of_their_mean_size": 6.9}}}]}